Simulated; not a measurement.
{"formula": "Li2FeSiO4", "space_group": "Pnma", "property": "electric field gradients and quadrupole couplings", "method": {"name": "r²SCAN+U (U = 2.5 eV on Fe)", "program": "dft", "known_error": "In our tests on 74 crystals, none a known magnet or with a U, 83 quadrupole couplings lay typically 10% from the measured ones, but small ones can be far off, and in four salts with nearly degenerate d orbitals Fe's Mössbauer splittings were mostly 1.6 to 3 times too large."}, "notes": ["The gradients are for atoms at rest. Vzz is the tensor's principal value of largest size. A coupling is the size of eQVzz/h, for the isotope's tabulated quadrupole moment Q (Stone, IAEA, INDC(NDS)-0833, 2021). A site's number counts its element's sites in the structure's order.", "The gradients are those of the magnetic state, whose order, uneven filling of the orbitals or slight distortion can give a site a gradient or an asymmetry that the structure's symmetry forbids. Where it makes a site's atoms differ, the largest is given. An NQR line leaves out the hyperfine field of that order, which would split it.", "The remaining notes are on the crystal's structure and ground state.", "In our tests on oxides, the gap in r²SCAN with a U missed measured ones by 0.5 eV on average, and was about as often too wide as too narrow.", "r²SCAN+U can choose the wrong magnetic order, or give one to a crystal that really has none."], "caution": "Some of these results are doubtful; see the notes after them.", "structure": {"cell": {"a": 10.585, "b": 6.304, "c": 5.025}, "sites": [["Li", "8d", 0.169, 0.0056, 0.2085], ["Fe", "4c", 0.4167, 0.25, 0.2978], ["Si", "4c", 0.0836, 0.25, 0.6955], ["O", "4c", 0.0912, 0.25, 0.3699], ["O", "4c", 0.435, 0.25, 0.7179], ["O", "8d", 0.1561, 0.0389, 0.8092]], "relaxed_in": "r²SCAN+U (U = 2.5 eV on Fe)", "starting_structure": "a calculated one from the Materials Project"}, "values": {"sites": {"Li": {"Vzz_1e21_V_per_m2": 0.074, "asymmetry": 0.49, "Vzz_axis": "towards a neighbouring O", "isotope": "7Li", "quadrupole_coupling_size_MHz": 0.071, "highest_NQR_line_MHz": 0.037}, "Fe": {"Vzz_1e21_V_per_m2": 11.3, "asymmetry": 1.0}, "Si": {"Vzz_1e21_V_per_m2": -0.36, "asymmetry": 0.23}, "O1": {"Vzz_1e21_V_per_m2": 4.01, "asymmetry": 0.7, "isotope": "17O", "quadrupole_coupling_size_MHz": 2.48, "highest_NQR_line_MHz": 0.69}, "O2": {"Vzz_1e21_V_per_m2": 3.93, "asymmetry": 0.96, "isotope": "17O", "quadrupole_coupling_size_MHz": 2.43, "highest_NQR_line_MHz": 0.647}, "O3": {"Vzz_1e21_V_per_m2": 5.22, "asymmetry": 0.49, "isotope": "17O", "quadrupole_coupling_size_MHz": 3.23, "highest_NQR_line_MHz": 0.931}}}, "ground_state": {"method": "r²SCAN+U", "program": "dft", "energy_above_hull_meV_per_atom": 6, "magnetic_order": "antiferromagnetic"}, "notes_on_the_results": {"notes": ["Where the asymmetry is near 1, Vzz's sign and axis say little.", "The remaining notes are on the crystal's structure and ground state.", "The crystal lies 6 meV per atom above another structure of this formula, one from the Materials Project in space group Pnma too but with its atoms arranged differently.", "The lowest calculated mixture of competing phases rests on the fitted energy of Fe, with which that metal's compounds are usually off by 0.1 eV for each of its atoms, and seldom by over 0.3. Alloys and other metal-rich compounds of Fe are left out in r²SCAN+U, and one of them might lower the mixture.", "The electrons with a U may settle in several states, and this is the lowest that a search found in this cell."]}, "run_times": {"this_property": ["r²SCAN+U single point with electric field gradients (64 atoms, 60 k-points, spin-polarised): 66 s on 16 vCPUs (AMD EPYC)."]}}